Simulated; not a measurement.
{"material": "amorphous Hf₀.₇Al₀.₃O₁.₈₅ on AlGaAs₂", "family": "amorphous insulators on silicon, germanium and other cubic channels", "design": {"channel": "AlGaAs2", "host": "Hf", "guest": "Al", "share": 0.3, "nitrogen": 0}, "what": "one cell of amorphous Hf₀.₇Al₀.₃O₁.₈₅", "formula": "Al12Hf28O74", "method": "Quenched from the melt with the learned potential PET-MAD, which also gave the vibrations, and relaxed with its cell in r²SCAN (our DFT code). The gap with vibrations is from one snapshot, so its difference from the gap at rest is noisy. A gap is at Γ. It passes over one filled level for every 20 anions, and up to as many empty ones that are spread over fewer than ten atoms. The optical permittivity is from r²SCAN in VASP.", "check_against_measurements": {"summary": "This method failed its check, against internal photoemission from one group on 12 channels and photoemission from seven groups on silicon. Between channels, a change in the insulator's conduction edge over the channel's valence edge was 0.68 eV off (root mean square), where 0.5 was allowed and predicting no change gives 0.70. A change of insulator was 0.69 eV off for electrons, against 0.64, and 0.87 for holes, against 0.92. Without silica, both were about twice as far off as predicting no change. Against internal photoemission, the conduction edges of insulators other than silica lay 0.5 eV too low on silicon, on average, and 0.5 eV too high on germanium. Barriers for holes were 0.7 eV too high on average, and Al₂O₃'s and HfO₂'s on silicon 0.9 to 2.3 eV too high. Nine of the alloy channels weren't compared, SiGe among them. The channel's gap, which the barrier for electrons subtracts, is unchecked, as are the density, the permittivity and the bonds.", "properties": {}}, "caveats": ["By our own rule, a cell is partly crystallised if its cations' strongest Bragg peak is over half a perfect crystal's. Glassy ones have 0.15 to 0.4 of it, and some lie between.", "The hybrid's gaps of these glasses can miss those of real films by about 2 eV either way. Silica's is 9.9 eV against a measured 8.9 (Afanas'ev and Stesmans, 2000)."], "quench_ps": 13.8, "partly_crystallised": false, "density_g_cm3": 7.536, "optical_permittivity_zz": 3.774, "gap_ev": {"r2scan": 4.39, "hse06": 5.488, "dielectric_dependent_pbe0": 6.4, "dielectric_dependent_pbe0_with_vibrations": 5.929}, "cations": {"Al": {"anions_around": 4.25, "median_bond_angstrom": 1.782}, "Hf": {"anions_around": 6.607, "median_bond_angstrom": 2.119}}, "largest_force_left_ev_angstrom": 0.018, "structure_from_learned_potential": {"lattice_angstrom": [[11.292, 0.0, 0.0], [0.0, 11.292, 0.0], [0.0, 0.0, 11.292]], "sites_fractional": [["O", 0.7254, 0.2926, 0.2436], ["O", 0.289, 0.9547, 0.1613], ["O", 0.1308, 0.3225, 0.6651], ["Hf", 0.3873, 0.0778, 0.0574], ["Al", 0.3795, 0.3338, 0.9016], ["O", 0.4792, 0.1033, 0.5703], ["O", 0.9744, 0.0592, 0.6953], ["Hf", 0.8954, 0.3336, 0.1922], ["Hf", 0.0101, 0.9045, 0.6037], ["O", 0.5453, 0.6604, 0.4205], ["Al", 0.3965, 0.6388, 0.4651], ["O", 0.7839, 0.5057, 0.8388], ["O", 0.9623, 0.9231, 0.9864], ["Al", 0.4658, 0.391, 0.3811], ["Hf", 0.4297, 0.5707, 0.116], ["Al", 0.6367, 0.5618, 0.33], ["Hf", 0.8643, 0.6017, 0.6992], ["O", 0.1389, 0.7721, 0.5532], ["Hf", 0.8375, 0.853, 0.3355], ["O", 0.0372, 0.2727, 0.8578], ["O", 0.3712, 0.9564, 0.7139], ["O", 0.3156, 0.7095, 0.3512], ["Hf", 0.2873, 0.3851, 0.5939], ["Hf", 0.0419, 0.0729, 0.3493], ["O", 0.9648, 0.6871, 0.046], ["O", 0.5504, 0.8501, 0.5955], ["O", 0.211, 0.1052, 0.757], ["Al", 0.6339, 0.7405, 0.5207], ["O", 0.3955, 0.2522, 0.3749], ["Hf", 0.0099, 0.39, 0.5336], ["O", 0.9625, 0.7504, 0.4093], ["O", 0.9081, 0.182, 0.311], ["O", 0.7125, 0.9983, 0.6635], ["O", 0.0381, 0.6485, 0.7371], ["O", 0.3934, 0.484, 0.4883], ["Hf", 0.8674, 0.3386, 0.8849], ["Hf", 0.8232, 0.1412, 0.6486], ["O", 0.6109, 0.4276, 0.3995], ["O", 0.2547, 0.9227, 0.3828], ["O", 0.0862, 0.6273, 0.2702], ["O", 0.1718, 0.3936, 0.4447], ["O", 0.9159, 0.9778, 0.4483], ["O", 0.2884, 0.7571, 0.7942], ["Hf", 0.1172, 0.2344, 0.0187], ["O", 0.2564, 0.61, 0.1016], ["O", 0.3912, 0.3324, 0.7404], ["O", 0.7171, 0.1693, 0.5039], ["O", 0.4127, 0.1766, 0.9012], ["O", 0.7526, 0.0829, 0.074], ["O", 0.1463, 0.607, 0.9178], ["Hf", 0.6078, 0.3473, 0.1119], ["Hf", 0.1036, 0.449, 0.8125], ["O", 0.6961, 0.8552, 0.4366], ["O", 0.228, 0.3668, 0.9266], ["Hf", 0.0818, 0.5573, 0.0947], ["O", 0.7041, 0.8979, 0.9266], ["O", 0.959, 0.2254, 0.5526], ["O", 0.1952, 0.0652, 0.9788], ["O", 0.4245, 0.6666, 0.9626], ["Al", 0.2725, 0.695, 0.9487], ["Hf", 0.3978, 0.8662, 0.2677], ["O", 0.9432, 0.401, 0.3617], ["Al", 0.1017, 0.1566, 0.6487], ["O", 0.8414, 0.7182, 0.8539], ["O", 0.6806, 0.0569, 0.3168], ["O", 0.5242, 0.9543, 0.1322], ["O", 0.9445, 0.4306, 0.7137], ["O", 0.8936, 0.5151, 0.17], ["O", 0.2863, 0.2034, 0.5773], ["O", 0.7546, 0.3917, 0.0301], ["O", 0.1281, 0.0481, 0.5252], ["O", 0.9831, 0.4736, 0.9552], ["Hf", 0.1051, 0.9522, 0.0971], ["Hf", 0.3228, 0.0869, 0.4448], ["Hf", 0.9259, 0.5803, 0.3459], ["Hf", 0.1448, 0.7758, 0.3735], ["O", 0.9353, 0.2526, 0.0432], ["O", 0.1023, 0.3752, 0.16], ["Al", 0.4323, 0.8094, 0.7006], ["Hf", 0.2458, 0.3201, 0.2696], ["O", 0.0924, 0.8781, 0.7669], ["Al", 0.2093, 0.6857, 0.671], ["O", 0.468, 0.9848, 0.379], ["Al", 0.7586, 0.1857, 0.3552], ["O", 0.1765, 0.8222, 0.9824], ["O", 0.9193, 0.5499, 0.5274], ["O", 0.7743, 0.2341, 0.7815], ["Al", 0.8122, 0.948, 0.0338], ["Hf", 0.0182, 0.7591, 0.886], ["O", 0.8738, 0.8169, 0.6594], ["Hf", 0.808, 0.5901, 0.9975], ["O", 0.0521, 0.9032, 0.2664], ["O", 0.664, 0.6773, 0.0243], ["O", 0.0687, 0.1098, 0.1625], ["O", 0.7045, 0.6735, 0.6405], ["O", 0.3807, 0.4427, 0.252], ["O", 0.8038, 0.8703, 0.1702], ["O", 0.4705, 0.4117, 0.006], ["Hf", 0.6113, 0.0105, 0.4965], ["O", 0.194, 0.1672, 0.346], ["O", 0.3969, 0.932, 0.9469], ["O", 0.2851, 0.2258, 0.1212], ["Hf", 0.2425, 0.9442, 0.8412], ["Hf", 0.5454, 0.8082, 0.9943], ["Al", 0.6342, 0.0632, 0.1665], ["O", 0.5931, 0.5116, 0.1862], ["O", 0.2205, 0.5269, 0.6839], ["O", 0.4762, 0.7352, 0.1707], ["Hf", 0.384, 0.1421, 0.7176], ["O", 0.7638, 0.6519, 0.3332], ["O", 0.5327, 0.1822, 0.1276], ["O", 0.3615, 0.7046, 0.5996], ["O", 0.5461, 0.7891, 0.8097], ["Hf", 0.7124, 0.8392, 0.7543]]}, "structure_after_r2scan": {"lattice_angstrom": [[11.454, 0.076, -0.234], [0.076, 11.121, -0.034], [-0.234, -0.034, 11.258]], "sites_fractional": [["O", 0.7253, 0.2944, 0.2446], ["O", 0.2928, 0.9534, 0.1639], ["O", 0.1297, 0.3233, 0.6632], ["Hf", 0.3865, 0.0779, 0.0609], ["Al", 0.3714, 0.3356, 0.9053], ["O", 0.4817, 0.1043, 0.5782], ["O", 0.9757, 0.0526, 0.6901], ["Hf", 0.8902, 0.3348, 0.1871], ["Hf", 0.0056, 0.8932, 0.5956], ["O", 0.5436, 0.66, 0.4197], ["Al", 0.4, 0.6332, 0.4635], ["O", 0.7824, 0.5024, 0.8385], ["O", 0.96, 0.9288, 0.9843], ["Al", 0.4683, 0.3873, 0.3867], ["Hf", 0.4263, 0.5687, 0.122], ["Al", 0.6372, 0.5597, 0.3333], ["Hf", 0.8543, 0.5936, 0.6963], ["O", 0.1421, 0.7623, 0.5524], ["Hf", 0.8238, 0.86, 0.3378], ["O", 0.0347, 0.2698, 0.8538], ["O", 0.3683, 0.9572, 0.7141], ["O", 0.3163, 0.7024, 0.3488], ["Hf", 0.2832, 0.387, 0.5954], ["Hf", 0.0434, 0.0746, 0.3494], ["O", 0.9696, 0.6907, 0.0417], ["O", 0.5488, 0.857, 0.5983], ["O", 0.2104, 0.1064, 0.7542], ["Al", 0.6269, 0.7443, 0.5231], ["O", 0.397, 0.249, 0.3771], ["Hf", 0.0074, 0.3902, 0.5296], ["O", 0.963, 0.7619, 0.4084], ["O", 0.9089, 0.1832, 0.3038], ["O", 0.7197, 0.9985, 0.6614], ["O", 0.0178, 0.6317, 0.7479], ["O", 0.396, 0.4789, 0.4952], ["Hf", 0.8677, 0.3359, 0.8833], ["Hf", 0.8272, 0.1404, 0.646], ["O", 0.6109, 0.4271, 0.4068], ["O", 0.2695, 0.9164, 0.3912], ["O", 0.0859, 0.6292, 0.2712], ["O", 0.1688, 0.3968, 0.4443], ["O", 0.9118, 0.9837, 0.4431], ["O", 0.2951, 0.7567, 0.7944], ["Hf", 0.1162, 0.2361, 0.0175], ["O", 0.2561, 0.6154, 0.104], ["O", 0.3845, 0.336, 0.7466], ["O", 0.719, 0.1729, 0.4999], ["O", 0.407, 0.1767, 0.9062], ["O", 0.7489, 0.0899, 0.0743], ["O", 0.1476, 0.6085, 0.9157], ["Hf", 0.6105, 0.3458, 0.1073], ["Hf", 0.0959, 0.4525, 0.8086], ["O", 0.6884, 0.8557, 0.4394], ["O", 0.2231, 0.3693, 0.9285], ["Hf", 0.0852, 0.5591, 0.0934], ["O", 0.7025, 0.9015, 0.9286], ["O", 0.9608, 0.2219, 0.5461], ["O", 0.193, 0.0653, 0.9778], ["O", 0.4229, 0.6658, 0.9679], ["Al", 0.2722, 0.696, 0.9494], ["Hf", 0.4009, 0.8638, 0.2721], ["O", 0.9418, 0.4049, 0.3567], ["Al", 0.0972, 0.1527, 0.6461], ["O", 0.8341, 0.7203, 0.8536], ["O", 0.692, 0.0492, 0.3141], ["O", 0.5275, 0.9529, 0.1316], ["O", 0.9348, 0.4205, 0.7068], ["O", 0.8948, 0.5213, 0.1657], ["O", 0.2875, 0.2042, 0.5764], ["O", 0.7567, 0.3902, 0.0312], ["O", 0.1245, 0.0415, 0.5229], ["O", 0.9846, 0.4732, 0.9532], ["Hf", 0.1073, 0.9534, 0.0959], ["Hf", 0.3282, 0.0866, 0.446], ["Hf", 0.9256, 0.5874, 0.3432], ["Hf", 0.1497, 0.774, 0.3724], ["O", 0.9378, 0.2534, 0.0407], ["O", 0.1047, 0.3783, 0.1603], ["Al", 0.4373, 0.8133, 0.7022], ["Hf", 0.2455, 0.321, 0.2724], ["O", 0.0956, 0.868, 0.7593], ["Al", 0.2301, 0.6882, 0.6649], ["O", 0.4739, 0.9942, 0.3739], ["Al", 0.7653, 0.1832, 0.3532], ["O", 0.1757, 0.8247, 0.9777], ["O", 0.9173, 0.5531, 0.5243], ["O", 0.7755, 0.2269, 0.7814], ["Al", 0.8138, 0.9544, 0.0335], ["Hf", 0.0139, 0.7599, 0.8801], ["O", 0.8743, 0.8131, 0.6612], ["Hf", 0.811, 0.5928, 0.9964], ["O", 0.0685, 0.9063, 0.2671], ["O", 0.6675, 0.6764, 0.0284], ["O", 0.0711, 0.1125, 0.1609], ["O", 0.6978, 0.6747, 0.6422], ["O", 0.3789, 0.4444, 0.2591], ["O", 0.8112, 0.8738, 0.1689], ["O", 0.4656, 0.412, 0.0093], ["Hf", 0.6115, 0.0167, 0.499], ["O", 0.195, 0.1667, 0.3485], ["O", 0.3932, 0.93, 0.9484], ["O", 0.2848, 0.2253, 0.1249], ["Hf", 0.2404, 0.9444, 0.8392], ["Hf", 0.5458, 0.8058, 0.9972], ["Al", 0.6355, 0.063, 0.1649], ["O", 0.5909, 0.506, 0.1897], ["O", 0.2138, 0.5318, 0.682], ["O", 0.4811, 0.7328, 0.1766], ["Hf", 0.3819, 0.1432, 0.7206], ["O", 0.7613, 0.6524, 0.3321], ["O", 0.5317, 0.1833, 0.1314], ["O", 0.3715, 0.7037, 0.5986], ["O", 0.5489, 0.7872, 0.8124], ["Hf", 0.7124, 0.839, 0.7587]]}, "run_times": ["r²SCAN and HSE06 on the channel's crystal in our DFT code (8 atoms): 41 s on 16 vCPUs (AMD EPYC).", "melt, quench and vibrations of the glass with PET-MAD, 6 runs (114 atoms): 2,317 to 2,909 s each on 4 vCPUs (AMD EPYC).", "r²SCAN relaxation of the glass in our DFT code, 6 runs (114 atoms): 196 to 564 s each on 16 vCPUs (AMD EPYC, Intel Xeon).", "levels of the glass in our DFT code, once with HSE06 and twice with dielectric-dependent PBE0, 6 runs (114 atoms): 466 to 752 s each on 16 vCPUs (AMD EPYC).", "melt and quench of the insulator on the channel with PET-MAD, 10 runs (234 atoms): 655 to 1,083 s each on 16 vCPUs (AMD EPYC, Intel Xeon).", "r²SCAN relaxation of the stack in our DFT code, 10 runs (234 atoms): 246 to 493 s each on 16 vCPUs (AMD EPYC, Intel Xeon)."]}